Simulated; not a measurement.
{"formula": "NiPd14Zn", "space_group": "Amm2", "property": "plasma frequency and Fermi velocity", "method": {"name": "r²SCAN", "program": "The DFT code and BoltzTraP2 26.3.1", "known_error": "In our tests on 28 metals, its plasma frequencies missed the measured ones by 13% in the median and were mostly too high, most of all in the magnets Fe and FeSn, at 1.7 and 2.6 times the measured."}, "notes": ["BoltzTraP2 interpolated the bands from 7568 irreducible k-points. The sums over the Fermi surface are at 300 K, without spin–orbit coupling. The plasma frequency is Drude's, unscreened. All electrons are taken to have one mean free path λ, which isn't calculated. Correlations that make electrons heavier are left out.", "These are the figures of the magnetic order that is given, and can change much with that order.", "The remaining notes are on the crystal's structure and ground state.", "r²SCAN can give a metal moments that are too large, or that the real one lacks, and can choose the wrong order."], "values": {"plasma_frequency_eV": 4.46, "rms_fermi_velocity_1e5_m_per_s": 3.28, "resistivity_times_mean_free_path_1e-16_ohm_m2": 10.3, "lowest_plasma_frequency_eV": 3.57, "highest_plasma_frequency_eV": 5.09, "resistivity_times_mean_free_path_along_best_axis_1e-16_ohm_m2": 8.06, "resistivity_times_mean_free_path_along_worst_axis_1e-16_ohm_m2": 14.2, "spin_polarisation_of_current_percent": 21}, "structure": {"cell": {"a": 8.978, "b": 5.525, "c": 9.463}, "sites": [["Ni", "2a", 0, 0, 0], ["Pd", "2b", 0.5, 0, 0.1498], ["Pd", "2b", 0.5, 0, 0.65], ["Pd", "4c", 0.2484, 0, 0.8198], ["Pd", "4c", 0.2486, 0, 0.3197], ["Pd", "4d", 0, 0.2492, 0.7464], ["Pd", "4e", 0.5, 0.2501, 0.9012], ["Pd", "8f", 0.2386, 0.2495, 0.0668], ["Zn", "2a", 0, 0, 0.4911]], "relaxed_in": "r²SCAN", "starting_structure": "a calculated one from the Alexandria database"}, "ground_state": {"method": "r²SCAN", "program": "dft", "energy_above_hull_meV_per_atom": 30, "magnetic_order": "ferromagnetic"}, "notes_on_the_results": {"notes": ["The plasma frequency is 5.09 eV along b, 4.57 along c and 3.57 along a, with a root mean square of 4.46.", "The resistivity times λ is 8.06 × 10⁻¹⁶ Ω m² along b, 10.4 along c and 14.2 along a, with a harmonic mean of 10.3.", "The mean plasma frequency is 3.47 eV for the majority spin and 2.80 eV for the minority spin, which add in squares. In these sums the two spins have 0.14 and 0.89 states per eV and atom, with root-mean-square velocities of 6.91 and 2.22 × 10⁵ m/s. With one relaxation time, the current's spin polarisation is 21%, in favour of the majority spin."]}, "run_times": {"this_property": ["r²SCAN single point with band energies, 58 runs (16 atoms, 1,008 k-points, spin-polarised): from 89 s (bands at 70 k-points) to 6.8 min (bands at 160 k-points) on 16 vCPUs, summing to 2.7 h.", "BoltzTraP2, band interpolation and Boltzmann transport, 5 runs (16 atoms): from 13 s (42 bands, 70 irreducible k-points) to 90 s (43 bands, 2,802 irreducible k-points) on 4 vCPUs, summing to 2.9 min.", "BoltzTraP2, band interpolation and Boltzmann transport (16 atoms, 43 bands, 7,568 irreducible k-points): 3.8 min on 32 vCPUs (Intel Xeon).", "Together these used 45 vCPU-hours."]}}